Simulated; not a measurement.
{"formula": "Ti2Pt9Sn", "space_group": "P4/mmm", "property": "orbital make-up of the electronic states", "method": {"name": "r²SCAN, with Löwdin's projections of the states", "program": "our DFT code", "known_error": "In our tests on 61 crystals, our DFT code and VASP agreed within 0.05 eV on a centre and 1 point on a share nine times in ten, but another choice of orbitals often changes a share by 10 to 60% of itself, and typically moves a centre by 0.1 eV, or by 0.3 for an early metal's d and 0.7 for a metal's p."}, "notes": ["Our DFT code projects the states on free atoms' orbitals, made orthogonal by Löwdin's method, and our own script averages over energy, so counts and shares are approximate.", "A shell's centre is the mean energy of the middle 80% of its filled states, over all its element's atoms, and its marks are the means around their 10% and 90% points. Its count includes its share of the bonds, so a formally empty shell has one too.", "Energies are from the Fermi level, and states are counted down to −12 eV, or −17 for Ti 3d, Sn 5s and Sn 5p. A shell may have gaps between its marks, so its centre is a mean and needn't be a level. Weight in a distant band can pull a mark far out, and the centre too.", "Densities of states are of both spins, and are converged to about 5%, except beside narrow peaks and in dips. Those at the Fermi level are averaged over about 0.1 eV, so beside a steep edge they take in its tail.", "The rest of the states lies in shells that aren't named, such as most elements' outer s, or in no orbital, as between the atoms. Most metals' empty p shells aren't projected on, so their neighbours' counts and shares take in part of that weight.", "These states are calculated without spin–orbit coupling, which would split Pt 5d and Sn 5p."], "values": {"filled_shells": {"Ti 3d": {"electrons_per_atom": 2.7, "centre_eV": -3.45, "lower_mark_eV": -6.4, "upper_mark_eV": -1.2}, "Pt 5d": {"electrons_per_atom": 9.0, "centre_eV": -3.93, "lower_mark_eV": -6.3, "upper_mark_eV": -1.5}, "Sn 5s": {"electrons_per_atom": 1.4, "centre_eV": -8.55, "lower_mark_eV": -11.1, "upper_mark_eV": -1.9}, "Sn 5p": {"electrons_per_atom": 2.6, "centre_eV": -5.49, "lower_mark_eV": -8.1, "upper_mark_eV": -1.7}}, "states_at_the_fermi_level_per_eV_per_atom": 0.27, "mean_states_per_eV_per_atom_in_ranges_from_the_fermi_level": {"−1.5 to 0 eV": 0.54, "−0.3 to 0 eV": 0.32, "0 to 0.3 eV": 0.3, "0 to 1.5 eV": 1.04}, "shares_at_the_fermi_level_percent": {"Pt 5d": 83, "Sn 5p": 7, "Ti 3d": 6, "the rest": 4}, "states_at_the_fermi_level_per_eV_per_atom_of_its_element": {"Ti 3d": 0.1, "Pt 5d": 0.3, "Sn 5s": 0.006, "Sn 5p": 0.21}}, "structure": {"cell": {"a": 3.953, "c": 11.898}, "sites": [["Ti", "2g", 0, 0, 0.3355], ["Pt", "1c", 0.5, 0.5, 0], ["Pt", "2e", 0, 0.5, 0.5], ["Pt", "2h", 0.5, 0.5, 0.3373], ["Pt", "4i", 0, 0.5, 0.177], ["Sn", "1a", 0, 0, 0]], "relaxed_in": "r²SCAN", "starting_structure": "a calculated one from the Alexandria database"}, "ground_state": {"method": "r²SCAN", "program": "our DFT code", "energy_above_hull_meV_per_atom": 0, "magnetic_order": "none"}, "notes_on_the_results": {"notes": ["Within 1.5 eV of the Fermi level the density of states, per eV and atom and averaged over about 0.1 eV, is highest (1.60) at +0.90 eV. It stays above half of that from +0.33 to +1.48 eV. Within 1.5 eV of the Fermi level it is lowest (0.23) at +0.10 eV."]}, "run_times": {"this_property": ["Our DFT code, r²SCAN single point with density of states (12 atoms, 243 k-points, 1,734-point k-mesh for the density of states): 32 s on 16 vCPUs (AMD EPYC)."]}}